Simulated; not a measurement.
{"fragment": "Ta((CH3)3CN)(HN(CH3)2)(NH)", "formula": "TaC6H17N3", "face": "ε-TaN(10-11)", "about": "Part of a network of reactions for the thermal atomic layer deposition of TaN on itself. The slab was cut from the crystal at rev-vdW-DF2's lattice (a = 5.210, c = 2.913 Å), and is 9.2 Å thick, with its lowest 58% of atoms held and N outermost. In rev-vdW-DF2 it had the lowest surface energy of 12 endings with the film's own formula, of 4 low-index faces that aren't polar, each in its smallest cell. In rev-vdW-DF2's tests of this slab with Cl, CO and an adatom, a finer k-mesh than the energies' moved an energy of adsorption by up to 0.02 eV (0.7%), a wider cell (where the site was the same) by 0.006 eV (0.3%), and more held layers by 0.03 eV (1.1%), where the percentages are of those energies' mean size. Vibrations are taken on a rigid slab, so by the reduced mass the stretch of a bond to one of its N, other than H's, can be a quarter or more too low. The film is taken to be this form of the crystal, though it may grow in another, or be amorphous.", "method": "Plane-wave PAW DFT. rev-vdW-DF2 made the structures and vibrations, from starts that learned potentials proposed, and r²SCAN+rVV10, optB88-vdW and RPBE are single points on those structures. optB88-vdW is close kin to rev-vdW-DF2, so their agreement shows little, and RPBE has no dispersion, so it binds large fragments too weakly. A star marks what is adsorbed. Each fragment is alone in its cell on a clean face, where a film that grows is crowded and rough. Energies are electronic, with no zero-point energy unless they say so. The slab is Ta84N84, with its lowest 98 atoms held, in a cell of 1.96 nm² by 27.5 Å, with a dipole correction. Its k-mesh is 2×2 shifted for structures and 2×2 shifted for energies, which are extrapolated from a Gaussian smearing of 0.2 eV. Each energy had a search for lower electronic states. rev-vdW-DF2's also tested for a magnet, and the other methods have spin only where it found one. Free molecules and solids were relaxed in rev-vdW-DF2 too, in cells and meshes of their own, and each method has one cutoff for them and the slab. Atoms count as bonded within 1.22 times the sum of their covalent radii plus 0.1 Å, and hollows of different stacking aren't told apart. Wavenumbers are with the slab held still, so by the reduced mass the stretch of a bond to one of its atoms is too low, by up to about half where that atom is much the lighter.", "search": "The learned potential PET-MAD relaxed 112 starts, which were made by docking it at random sites. It then tried 96 changes to the lowest. Another learned potential relaxed 144 more starts. DFT relaxed 4 of the proposed structures.", "known_errors": ["Against 9 binding energies of H, O and small molecules on Ru, Rh and Ir, derived from measurements, the mean absolute error was 0.33 eV (29% of the mean size) in rev-vdW-DF2, 0.49 (43%) in r²SCAN+rVV10, 0.33 (29%) in optB88-vdW and 0.29 (25%) in RPBE. In rev-vdW-DF2, all of them were too strong. RPBE's error is mostly that of NH₃ and two alkanes, which it binds too weakly or not at all. In rev-vdW-DF2, 7 differences between them of over 0.2 eV (0.61 on average) were 25% off, and 100% had the right sign. So rev-vdW-DF2 missed our pass mark (0.2 eV and 25%, with differences under 50% off and 85% right in sign). Trends between faces are barely tested. No measured case had a halogen, a precursor or a large ligand, or was on Mo or a compound.", "In all 26 whole reactions that were checked against tabulated enthalpies (of metal halides, carbonyls and RuO₄), all four methods put the way from the gaseous precursor to the film too far uphill, by a mean 1.6 to 1.9 eV a molecule (47% to 57% of the mean size). Their spread doesn't show this error, and how it's shared among the steps is unknown.", "A random 75 early fragments were searched again, about three times as hard and from another seed. In rev-vdW-DF2 that found a state over 0.1 eV lower (3% of a mean formation energy) in 6 of them, by at most 0.8 eV. The larger ones among them had had about 50 to 65 starts on PET-MAD, where later ones have 112."], "first_starts_that_became_something_else_on_PET-MAD": {"Ta((CH3)3CN)(HN(CH3)2)* + NH*": 1, "Ta((CH3)3CN)(NH)* + HN(CH3)2*": 1}, "formation_energy_eV": {"reaction": "Ta(solid) + 6 CH4(g) + 3 NH3(g) → Ta((CH3)3CN)(HN(CH3)2)(NH)* + 8 H2(g)", "rev-vdW-DF2": -0.02, "r²SCAN+rVV10": 0.19, "optB88-vdW": -0.42, "RPBE": 3.28, "range": "3.70 eV, 379% of their mean size (0.61 eV without RPBE)", "signs": "differ"}, "in_rev-vdW-DF2": {"bonded": "Ta to 1 N and 4 Ta; N to 1 Ta; N to 2 Ta", "bonds_to_the_slab_Å": {"Ta1–N(s)": [2.15], "Ta1–Ta(s)": [2.79, 2.91, 3.34, 3.38], "N15–Ta(s)": [2.09], "N26–Ta(s)": [2.12, 2.63]}, "own_bonds_Å": {"C2–C6": 1.53, "C6–C7": 1.54, "C6–C11": 1.53, "Ta1–N15": 1.95, "C6–N15": 1.48, "Ta1–N20": 2.26, "C16–N20": 1.48, "N20–C22": 1.48, "Ta1–N26": 2.02}, "bader_charge_e": -0.33, "bader_charges_e": {"Ta1": 1.71, "C2": 0.01, "C6": 0.37, "C7": -0.0, "C11": 0.02, "N15": -1.3, "C16": 0.27, "N20": -1.06, "C22": 0.29, "N26": -1.46}, "work_function_eV": {"clean": 4.27, "with_it": 3.36}, "d_band_centre_of_the_bonded_atoms_when_clean_eV": 0.9, "largest_move_of_a_slab_atom_Å": 0.18, "wavenumbers_cm-1": "54 58 60 76 94 103 107 111 150 164 176 180 204 216 229 240 246 266 285 306 351 386 393 443 458 485 490 564 614 644 774 790 880 888 894 926 974 997 1004 1009 1010 1039 1093 1159 1194 1199 1200 1229 1329 1342 1368 1383 1395 1411 1416 1418 1424 1432 1440 1445 1447 1451 1453 1458 2860 2922 2926 2928 2932 2962 2984 2997 2998 3000 3005 3008 3021 3035 3041 3083 3332", "poses_and_their_eV_above_it_on_the_structures_mesh": [["Ta to 1 N and 4 Ta; N to 1 Ta; N to 2 Ta", 0.0], ["Ta to 1 N and 4 Ta; N to 1 Ta (×2)", 0.07], ["Ta to 2 N and 4 Ta; N to 1 Ta; N to 2 Ta", 0.68]], "structure_Å": "Ta1 0.00 0.00 1.32; C2 -1.05 -3.53 2.53; H3 -1.92 -2.90 2.29; H4 -1.29 -4.11 3.43; H5 -0.89 -4.23 1.70; C6 0.20 -2.66 2.76; C7 -0.08 -1.69 3.92; H8 -0.92 -1.00 3.67; H9 -0.40 -2.24 4.82; H10 0.81 -1.11 4.17; C11 1.39 -3.55 3.11; H12 1.59 -4.26 2.29; H13 1.20 -4.12 4.03; H14 2.30 -2.94 3.25; N15 0.53 -1.86 1.56; C16 0.25 2.75 2.91; H17 -0.54 3.07 2.22; H18 -0.20 2.31 3.81; H19 0.85 3.63 3.20; N20 1.11 1.73 2.25; H21 1.50 2.15 1.38; C22 2.26 1.35 3.11; H23 2.87 2.24 3.35; H24 2.88 0.62 2.58; H25 1.88 0.91 4.04; N26 -1.99 0.25 1.07; H27 -2.75 -0.11 1.67; Ta(s) 0.40 0.80 -1.32; Ta(s) -2.08 -1.60 -0.80; Ta(s) 1.22 -2.00 -0.41; Ta(s) -2.26 1.69 -0.47; N(s) 1.76 0.01 0.08"}, "run_times": ["a search for a fragment's poses with the learned potential PET-MAD (195 atoms): 1,455 s on 16 vCPUs (AMD EPYC).", "relaxations with a learned potential, and not DFT (195 atoms): 53 s on one shared H100.", "rev-vdW-DF2 relaxation of a slab, 5 runs (168 to 195 atoms): 202 to 6,885 s each on 16 vCPUs (AMD EPYC, Intel Xeon).", "a run of the DFT code that needed more memory, 3 runs (168 to 195 atoms): 312 to 1,416 s each on 16 vCPUs (AMD EPYC, Intel Xeon).", "rev-vdW-DF2 single point on a slab, with a search for lower electronic states, 3 runs (168 to 195 atoms): 741 to 890 s each on 32 vCPUs (AMD EPYC).", "r²SCAN+rVV10 single point on a slab, with a search for lower electronic states, 2 runs (168 to 195 atoms): 1,000 to 1,245 s each on 16 vCPUs (Intel Xeon).", "optB88-vdW single point on a slab, with a search for lower electronic states, 2 runs (168 to 195 atoms): 282 to 496 s each on 16 vCPUs (Intel Xeon).", "RPBE single point on a slab, with a search for lower electronic states, 2 runs (168 to 195 atoms): 170 to 431 s each on 16 vCPUs (Intel Xeon).", "rev-vdW-DF2 single point on a slab, with a search for lower electronic states (168 atoms): 192 s on 16 vCPUs (AMD EPYC).", "rev-vdW-DF2 force constants of an adsorbate by finite differences in the DFT code, 5 runs (195 atoms): 3,172 to 13,564 s each on 16 vCPUs (AMD EPYC, Intel Xeon)."]}